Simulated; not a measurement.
{"series": "The dislocations of Hf, each in its lowest form found", "what_changes": "the dislocation", "about": "These values are gathered from the members' own records, and the series may have further members that aren't given here. A pair of members is compared in the methods that have both. The methods disagree on it if two put it in opposite orders, each by more than any stated margin, and it's otherwise too close to tell if one is within that margin. Signs are counted likewise. A percentage is null where the mean size is within the margin. Agreement between methods doesn't show that they're right.", "quantities": [{"quantity": "the excess energy in that array, in eV for each Å of line", "methods_and_checks": ["Plane-wave PAW DFT, on periodic arrays of dislocations 1 to 4 nm apart. PBEsol relaxed the structures, or RPBE those of Fe, Co and Ni, and the other methods are single points. Three cores were compared with electron micrographs, within a check that failed on semiconductors. r²SCAN makes Al's Lomer core compact, as seen. In PBEsol, Ti's prismatic edge is 7% too narrow, and the partials of Al's 60° dislocation are 24% too far apart (18–36% by other fits, with 30% allowed). Energies, bond lengths and all other cores, including every bcc one, are unchecked."], "members": [{"member": "prismatic ⟨a⟩ edge dislocation", "PBEsol": 0.89, "r²SCAN": 0.975, "RPBE": 0.905}, {"member": "basal ⟨a⟩ edge dislocation", "PBEsol": 0.874, "r²SCAN": 0.984, "RPBE": 0.89}], "agreement": {"margin": 0.005, "all methods": {"on_each_member's_sign": {"agree": 2, "disagree": 0}, "on_each_pair's_order": {"agree": 0, "disagree": 1}}, "r²SCAN against PBEsol": {"on_each_member's_sign": {"agree": 2, "disagree": 0}, "on_each_pair's_order": {"agree": 0, "disagree": 1}, "mean_difference": 0.0975, "mean_absolute_difference_as_percent_of_the_mean_size": 11.1, "mean_absolute_difference_in_changes_between_members_as_percent_of_their_mean_size": 156.2}, "RPBE against PBEsol": {"on_each_member's_sign": {"agree": 2, "disagree": 0}, "on_each_pair's_order": {"agree": 1, "disagree": 0}, "mean_difference": 0.0155, "mean_absolute_difference_as_percent_of_the_mean_size": 1.8, "mean_absolute_difference_in_changes_between_members_as_percent_of_their_mean_size": 6.2}}}]}